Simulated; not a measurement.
{"formula": "Mg3Pd2CuIn3", "space_group": "P-62m", "property": "plasma frequency and Fermi velocity", "method": {"name": "r²SCAN", "program": "The DFT code and BoltzTraP2 26.3.1", "known_error": "In our tests on 28 metals, its plasma frequencies missed the measured ones by 13% in the median and were mostly too high, most of all in the magnets Fe and FeSn, at 1.7 and 2.6 times the measured."}, "notes": ["BoltzTraP2 interpolated the bands from 693 irreducible k-points. The sums over the Fermi surface are at 300 K, without spin–orbit coupling. The plasma frequency is Drude's, unscreened. All electrons are taken to have one mean free path λ, which isn't calculated. Correlations that make electrons heavier are left out."], "values": {"plasma_frequency_eV": 5.68, "rms_fermi_velocity_1e5_m_per_s": 8.54, "resistivity_times_mean_free_path_1e-16_ohm_m2": 14.3, "lowest_plasma_frequency_eV": 5.66, "highest_plasma_frequency_eV": 5.72, "resistivity_times_mean_free_path_along_best_axis_1e-16_ohm_m2": 12.8, "resistivity_times_mean_free_path_along_worst_axis_1e-16_ohm_m2": 15.2}, "structure": {"cell": {"a": 7.708, "c": 3.196}, "sites": [["Mg", "3f", 0.3877, 0, 0], ["Pd", "2d", "1/3", "2/3", 0.5], ["Cu", "1a", 0, 0, 0], ["In", "3g", 0.7181, 0, 0.5]], "relaxed_in": "r²SCAN", "starting_structure": "a calculated one from the Alexandria database"}, "ground_state": {"method": "r²SCAN", "program": "dft", "energy_above_hull_meV_per_atom": 20, "magnetic_order": "none"}, "notes_on_the_results": {"notes": ["The plasma frequency is 5.66 eV in the ab plane and 5.72 along c, with a root mean square of 5.68. On their own k-mesh, these sums have 0.31 states per eV and atom at the Fermi level.", "The resistivity times λ is 15.2 × 10⁻¹⁶ Ω m² in the ab plane and 12.8 along c, with a harmonic mean of 14.3."]}, "run_times": {"this_property": ["r²SCAN single point with band energies, 2 runs (9 atoms, 300 k-points): 15 s (bands at 56 k-points) and 34 s (bands at 132 k-points) on 4 vCPUs (AMD EPYC).", "r²SCAN single point with band energies, 5 runs (9 atoms, 300 k-points): from 13 s (bands at 285 k-points) to 23 s (bands at 320 k-points) on 16 vCPUs (AMD EPYC), summing to 97 s.", "BoltzTraP2, band interpolation and Boltzmann transport, 4 runs (9 atoms, 5 bands): from 12 s (285 irreducible k-points) to 19 s (693 irreducible k-points) on 4 vCPUs (AMD EPYC), summing to 58 s.", "Together these used 33 vCPU-minutes."]}}